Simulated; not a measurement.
{"formula": "La2Rh2Sb", "space_group": "P4/mbm", "property": "optical response and colour of a metal", "method": {"name": "r²SCAN", "program": "dft", "known_error": "In our tests on 21 metals, its reflectance near 633 nm missed the measured one by 4 percentage points in the median, but by 19 to 28 in copper, TiN and AuAl₂, and in an earlier test by 38 in VN."}, "notes": ["The spectrum is that of independent particles, without local fields or spin–orbit coupling. The free electrons' damping isn't calculated, but taken as 0.1 eV. The transitions between bands are smeared by 0.1 eV, and their lifetimes, which would smooth peaks and dips, are left out.", "A reflectance is a flat surface's at normal incidence, and the colour is that of its mirror reflection in daylight. They and ε are means over polarisations. The film is free-standing and has that mean ε, and the sunlight is AM1.5G. The sphere is far smaller than the wavelength, and a value for a range is a mean over photon energy.", "r²SCAN misplaces the f levels of La, so the transitions from or to them are unreliable.", "The lowest plasmon is taken as the first energy at which ε₁ rises through zero with an ε₂ under 2, or under 5 if that zero is sharp. The strongest peak of energy loss can lie far higher. Over 8 eV ε₁ often grazes zero, so the plasmon can be many eV wide, and another zero could have counted. Its energy hasn't been tested against measurement."], "structure": {"cell": {"a": 7.541, "c": 4.087}, "sites": [["La", "4g", 0.1771, 0.6771, 0], ["Rh", "4h", 0.3655, 0.8655, 0.5], ["Sb", "2b", 0, 0, 0.5]], "relaxed_in": "r²SCAN", "starting_structure": "a calculated one from the Alexandria database"}, "values": {"unscreened_plasma_energy_of_free_electrons_eV": 3.58, "least_unscreened_plasma_energy_over_polarisations_eV": 2.94, "polarisation_of_plasmon_and_onset": "across c", "lowest_plasmon_eV": 11.12, "interband_onset_eV": null, "reflectance_percent": {"450 nm": 47, "550 nm": 49, "633 nm": 53, "650 nm": 53}, "permittivity_at_633_nm": {"ε1": 1.1, "ε2": 21}, "interband_ε2": {"0.5 eV": 51, "0.75 eV": 40, "1 eV": 25, "1.25 eV": 22, "1.5 eV": 26, "2 eV": 20, "3 eV": 15, "5 eV": 9.1}, "colour_CIELAB": {"L*": 76, "a*": 1, "b*": 2, "C*": 2}, "sunlight_absorbed_by_an_opaque_piece_percent": 45, "daylight_through_a_10_nm_film_percent": 24, "width_of_hyperbolic_range_eV": 0.0, "absorption_of_a_small_sphere_in_water_um2_per_um3": {"400 to 700 nm": 14, "700 to 1350 nm": 5.5}, "mean_interband_ε2_from_800_to_2500_nm": 31}, "ground_state": {"method": "r²SCAN", "program": "dft", "energy_above_hull_meV_per_atom": 128, "magnetic_order": "none"}, "notes_on_the_results": {"notes": ["The free electrons' plasma energy is 3.58 eV (3.9 across c and 2.9 along c). The plasmon is given for light polarised across c, where the crystal conducts best. That polarisation's ε₁ first rises through zero at 1.78 eV, but with an ε₂ of 17 that is too damped to count as a plasmon. The lowest zero that is sharp, or has little loss, is the plasmon at 11.12 eV.", "For light polarised across c, the ε₂ of the transitions between bands is already over 1 at 0.3 eV, the lowest energy that is looked at, so no onset is given. A clear window, in which it stays under 1 just above the plasmon, is looked for only where the plasmon lies under 5 eV.", "At 633 nm, depending on the polarisation, it reflects 51% across c and 57% along c, a contrast of 7 points by the unrounded values.", "The absorption of a small sphere of it in water has no strong, clear peak between 0.5 and 5 eV, but rises to 58 μm² per μm³ by 5 eV. The sphere's plasmon needs ε₁ near −3.5 and a small ε₂.", "From 2.23 eV to 3.59 eV, ε₁ is negative for one polarisation and positive for another, and that is the widest of several such stretches. But to count as hyperbolic it has to be larger in size than ε₂ in both, and no such range is 0.05 eV wide. Within that stretch it comes nearest at 2.93 eV, where ε is 2.9 + 15i across c and −3.7 + 18i along c.", "The remaining notes are on the crystal's structure and ground state.", "Another structure of this formula, one from Alexandria in space group Immm, lies 60 meV per atom below the crystal."]}, "run_times": {"this_property": ["r²SCAN single point with independent-particle optics (10 atoms, 252 k-points, 63-point k-mesh for the optics, 206 bands, k·p interpolation between the k-points): 2.5 min on 4 vCPUs (Intel Xeon)."]}}